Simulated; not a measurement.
{"formula": "Zr3Ni2RhZn3", "space_group": "P-62m", "property": "relaxed structure and formation energy", "method": {"name": "r²SCAN", "program": "dft", "known_error": "On alloys and other crystals with few anions or none in our tests, it missed measured formation enthalpies by 0.05 eV per atom and volumes by 1.5% on average. Its competing phases and elements may have used any of our builds. Put on one zero, their energies agreed within 0.13 meV per atom in nine of ten, but about one magnetic run in fifty ended in another state."}, "notes": ["A learned potential took the relaxation's first steps, and DFT finished it. No distortion of lower symmetry was looked for, except any that an order of spins or orbitals brings, so the crystal may be unstable against one.", "The hull is built from a list of measured and predicted phases of these elements, in the same method. Most of those were relaxed by a learned potential and then loosely by DFT, which in a few left the potential's cell as it was.", "In our tests the cohesive energies of 22 transition metals missed by 0.4 eV per atom on average, and a compound carries its elements' errors in proportion.", "The states at the Fermi level are averaged over about 0.1 eV.", "The formation energy is relative to ω-Zr (lower in r²SCAN than its usual form), ferromagnetic fcc Ni, fcc Rh and hcp Zn.", "Our list of phases has no other structure of this formula, so none was compared."], "structure": {"cell": {"a": 7.054, "c": 3.301}, "sites": [["Zr", "3f", 0.3941, 0, 0], ["Ni", "2d", "1/3", "2/3", 0.5], ["Rh", "1a", 0, 0, 0], ["Zn", "3g", 0.7192, 0, 0.5]], "relaxed_in": "r²SCAN", "before_relaxation": {"source": "a calculated one from the Open Quantum Materials Database", "space_group": "P-62m", "cell": {"a": 7.065, "c": 3.37}, "sites": [["Zr", "3f", 0.3965, 0, 0], ["Ni", "2d", "1/3", "2/3", 0.5], ["Rh", "1a", 0, 0, 0], ["Zn", "3g", 0.7218, 0, 0.5]]}}, "values": {"formation_energy_eV_per_atom": -0.508, "energy_above_hull_meV_per_atom": 36, "cohesive_energy_eV_per_atom": 4.53, "band_gap_eV": 0.0, "states_at_fermi_level_per_eV_per_atom": 0.67, "unenhanced_sommerfeld_coefficient_mJ_per_K2_per_mol_of_atoms": 1.57, "density_g_per_cm3": 8.06, "volume_Å3_per_atom": 15.8, "magnetic_order": "none", "dimensions_of_bonding": 3, "is_polar": false, "nearest_neighbours_Å": {"Ni–Zn": 2.56, "Rh–Zn": 2.58, "Zr–Ni": 2.73}, "neighbours": {"Zr": "4 Ni at 2.73 Å, 1 Rh at 2.78 Å, 6 Zn (2 at 2.83 and 4 at 2.98 Å) and 2 Zr at 3.30 Å", "Ni": "3 Zn at 2.56 Å and 6 Zr at 2.73 Å", "Rh": "6 Zn at 2.58 Å and 3 Zr at 2.78 Å", "Zn": "2 Ni at 2.56 Å, 2 Rh at 2.58 Å and 6 Zr (2 at 2.83 and 4 at 2.98 Å)"}, "shortest_distances_of_other_pairs_Å": {"Ni–Ni": 3.3, "Rh–Rh": 3.3, "Zn–Zn": 3.3}, "lowest_mixture_of_other_formulas": [{"formula": "ZrNiZn", "space_group": "P-62m", "share_of_atoms": 0.667, "formation_energy_eV_per_atom": -0.448, "structure_is_from": "OQMD"}, {"formula": "ZrRhZn", "space_group": "Cmcm", "share_of_atoms": 0.333, "formation_energy_eV_per_atom": -0.735, "structure_is_from": "Alexandria"}], "energy_above_that_mixture_meV_per_atom": 36}, "notes_on_the_results": {"notes": ["No lower state came from starting with parallel or opposed spins."]}, "run_times": {"relaxation_and_ground_state": ["The learned potential PET-OMat, first guess at the structure, which DFT may not use (9 atoms): 11 s on 4 vCPUs (AMD EPYC).", "r²SCAN single point, 14 runs: from 10 s (9 atoms, 275 k-points, light settings) to 38 s (18 atoms, 150 k-points, spin-polarised, light settings) on 4 vCPUs (AMD EPYC), summing to 4.0 min.", "r²SCAN single point, 5 runs (18 atoms, spin-polarised, light settings): from 11 s (150 k-points) to 33 s (216 k-points) on 16 vCPUs (AMD EPYC), summing to 1.8 min.", "r²SCAN relaxation (9 atoms, 297 k-points, 5 steps): 23 s on 4 vCPUs (AMD EPYC).", "r²SCAN single point with band energies (9 atoms, 432 k-points, bands at 162 k-points): 11 s on 16 vCPUs (AMD EPYC).", "Together these used 50 vCPU-minutes."]}}